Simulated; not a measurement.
{"formula": "PtAu5", "space_group": "Cmmm", "property": "Mössbauer parameters", "of": {"nucleus": "197Au"}, "method": {"name": "r²SCAN", "program": "dft", "known_error": "Those of linear gold(I) were 11 to 38% too small, and those of square-planar gold(III) up to 1.9 mm/s off, most of all where the measured one is near zero."}, "notes": ["Spin–orbit coupling is left out, which can move the gradients at and beside Pt and Au. In our tests it moved some heavy elements' by next to nothing, and Bi's in Bi₂Se₃ by over half."], "caution": "Some of these results are doubtful; see the notes after them.", "structure": {"cell": {"a": 4.894, "b": 14.701, "c": 2.881}, "sites": [["Pt", "2a", 0, 0, 0], ["Au", "2c", 0.5, 0, 0.5], ["Au", "4i", 0, 0.3303, 0], ["Au", "4j", 0, 0.1622, 0.5]], "relaxed_in": "r²SCAN", "starting_structure": "a calculated one from the Alexandria database"}, "values": {"sites": {"Au1": {"isomer_shift_mm_per_s": null, "quadrupole_splitting_mm_per_s": 0.93, "Vzz_1e21_V_per_m2": 8.79, "asymmetry": 0.09, "Vzz_axis": "along b"}, "Au2": {"isomer_shift_mm_per_s": null, "quadrupole_splitting_mm_per_s": -0.34, "Vzz_1e21_V_per_m2": -3.11, "asymmetry": 0.42, "Vzz_axis": "along c (towards a neighbouring Au)"}, "Au3": {"isomer_shift_mm_per_s": null, "quadrupole_splitting_mm_per_s": 0.58, "Vzz_1e21_V_per_m2": 5.28, "asymmetry": 0.52, "Vzz_axis": "along a"}}}, "ground_state": {"method": "r²SCAN", "program": "dft", "energy_above_hull_meV_per_atom": 25, "magnetic_order": "none"}, "notes_on_the_results": {"notes": ["The parameters are for atoms at rest. Velocities are for the γ ray of 77.3 keV. The splitting has the sign of eQVzz, for the ground level's tabulated quadrupole moment Q of +547 mb (Stone, IAEA, INDC(NDS)-0833, 2021). A site's number counts its element's sites in the structure's order.", "At Au1 the isomer shift comes out as −0.34 mm/s.", "At Au2 the isomer shift comes out as −0.79 mm/s.", "At Au2, a coarser mesh of k-points changes the quadrupole splitting by 0.03 mm/s.", "At Au3 the isomer shift comes out as −0.29 mm/s.", "At Au3, a coarser mesh of k-points changes the quadrupole splitting by 0.03 mm/s.", "By Löwdin's projections in the DFT code, Au1's d orbitals hold 9.73 electrons, and dxy + dx²−y² − (dxz + dyz)/2 − dz² is −0.03, with z along the axis of Vzz; Au2's d orbitals hold 9.77 electrons, and dxy + dx²−y² − (dxz + dyz)/2 − dz² is +0.01, with z along the axis of Vzz; Au3's d orbitals hold 9.74 electrons, and dxy + dx²−y² − (dxz + dyz)/2 − dz² is −0.02, with z along the axis of Vzz. These counts move charge from anions to cations, so they compare only between sites with like neighbours, and to about 0.03 electron. A positive imbalance makes Vzz more positive, but uneven p orbitals, which aren't counted, often outweigh it.", "The isomer shift is against a source in Pt, from the density at the nucleus by a straight line that is fitted to the measured shifts of 12 sites. It misses those by nearly a fifth of their range, so the shift isn't given as a value.", "The remaining notes are on the crystal's structure and ground state.", "Another structure of this formula, one from Alexandria in space group Cmmm too but with its atoms arranged differently, lies 11 meV per atom below the crystal."]}, "run_times": {"this_property": ["r²SCAN single point with electric field gradients (6 atoms, 3,648 k-points): 3.0 min on 4 vCPUs (Intel Xeon).", "r²SCAN single point with electric field gradients on a coarser k-mesh as a check (6 atoms, 1,728 k-points): 36 s on 4 vCPUs (Intel Xeon).", "r²SCAN single point (6 atoms, 864 k-points): 26 s on 4 vCPUs (Intel Xeon).", "Together these used 16 vCPU-minutes."]}}